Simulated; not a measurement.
{"formula": "YB4", "space_group": "P4/mbm", "property": "thermal expansion", "method": {"name": "the quasi-harmonic approximation to first order (Grüneisen's relation), by finite displacements in r²SCAN", "program": "The DFT code for the forces and stresses, with our own scripts for the phonons and their sums", "known_error": "In our test of r²SCAN on 24 metals, mostly elements, the mean coefficient near 300 K was typically 10% from the measured one, and nine in ten were within 27%, while along an axis r²SCAN and PBEsol differed by up to 7 × 10⁻⁶/K in seven metals, and by 17 in a layered one."}, "notes": ["The phonons are frozen waves at 2 special wavevectors, in supercells of up to 40 atoms, with the crystal pulled and pushed by up to 0.8%.", "The modes and the stiffness are kept as at 0 K, so above 300 K a real crystal's coefficient usually rises further than these do.", "The full quasi-harmonic approximation, which lets the crystal soften as it swells and here, as a simplification, takes each frequency as a straight line in the strain, is no surer than the first order.", "In our test, a finer set of wavevectors typically moved the Grüneisen parameter of a group of modes by under 0.1, but by up to 0.4, and its mean frequency by up to 6%.", "The listed modes are at the volume of 0 K, and their Grüneisen parameters are for pressure from all sides. A single mode's is less sure than a group's, above all at a low frequency.", "In a metal the axes are much less sure than their mean.", "Left out are defects, melting and other changes of phase, and any anharmonicity beyond the modes' shift with strain.", "A mean coefficient is over the directions, and at one temperature unless a range is named. The bulk moduli are Reuss's bound. Those at 0 and 300 K are the static lattice's at those temperatures' volumes, so they have only the softening that comes from swelling. The modes are grouped by frequency, and their Grüneisen parameters are weighted by heat capacity. Those, the thermal pressures and any compliances are at the volume of 0 K with zero-point motion, and the mean coefficient is the thermal pressure over three times the modulus there."], "structure": {"cell": {"a": 7.103, "c": 4.018}, "sites": [["Y", "4g", 0.1819, 0.6819, 0], ["B", "4e", 0, 0, 0.2032], ["B", "4h", 0.4127, 0.9127, 0.5], ["B", "8j", 0.0385, 0.1757, 0.5]], "relaxed_in": "r²SCAN", "starting_structure": "a calculated one from the Materials Project"}, "values": {"mean_linear_expansion_at_300_K_1e-6_per_K": 5.5, "expansion_by_axis_at_300_K_1e-6_per_K": {"a": 5.0, "b": 5.0, "c": 6.5}, "thermal_pressure_by_axis_at_300_K_MPa_per_K": {"a": 2.8, "b": 2.8, "c": 3.1}, "compliances_at_0_K_per_TPa": {"S11 + S12": 1.92, "S13": -0.12, "S33": 2.27}, "mean_linear_expansion_by_temperature_1e-6_per_K": {"100 K": 2.2, "200 K": 4.1, "300 K": 5.5, "400 K": 6.5, "500 K": 7.2, "700 K": 8.0, "1000 K": 8.5, "1300 K": 8.7}, "mean_linear_expansion_from_300_to_1000_K_1e-6_per_K": 7.6, "fully_quasi_harmonic_expansion_at_300_K_1e-6_per_K": 5.6, "mean_gruneisen_parameter_at_300_K": 1.25, "mean_frequency_by_third_of_the_modes_cm-1": {"lowest": 232, "middle": 552, "highest": 900}, "gruneisen_parameter_by_third_of_the_modes": {"lowest": 1.6, "middle": 0.8, "highest": 1.2}, "part_of_mean_expansion_by_third_of_the_modes_1e-6_per_K": {"lowest": 3.6, "middle": 1.1, "highest": 0.8}, "thermal_pressure_at_300_K_MPa_per_K": 2.9, "zero_point_swelling_percent_of_volume": 1.01, "volume_at_300_K_Å3_per_atom": 10.26, "density_at_300_K_g_per_cm3": 4.28, "static_bulk_modulus_GPa": 183, "bulk_modulus_at_0_K_GPa": 177, "bulk_modulus_at_300_K_GPa": 176, "heat_capacity_at_constant_pressure_at_300_K_J_per_K_mol_atoms": 14.6, "specific_heat_at_300_K_J_per_g_K": 0.552, "electrons_part_of_heat_capacity_J_per_K_mol_atoms": 0.1, "calculated_wavevectors": [{"at": "M", "percent_of_zone": 50.0, "modes_as_cm-1_and_gruneisen_parameter": [[119, 2.1], [119, 2.1], [131, 2.2], [131, 2.2], [140, 1.5], [140, 1.5], [149, 1.6], [149, 1.6], [161, 1.3], [161, 1.3], [172, 2.06], [172, 2.06], [293, 1.48], [293, 1.48], [303, 0.89], [303, 0.89], [344, 1.2], [344, 1.2], [402, 0.97], [402, 0.97], [412, 1.35], [412, 1.35], [427, 0.53], [427, 0.53], [538, 1.13], [538, 1.13], [553, 0.91], [553, 0.91], [557, 0.44], [557, 0.44], [569, 1.02], [569, 1.02], [591, 0.38], [591, 0.38], [592, 1.04], [592, 1.04], [593, 0.74], [593, 0.74], [654, 0.85], [654, 0.85], [725, 1.1], [725, 1.1], [728, 1.11], [728, 1.11], [755, 0.89], [755, 0.89], [799, 1.4], [799, 1.4], [906, 0.96], [906, 0.96], [941, 1.27], [941, 1.27], [971, 1.29], [971, 1.29], [972, 1.34], [972, 1.34], [978, 1.37], [978, 1.37], [1210, 1.36], [1210, 1.36]]}, {"at": "A", "percent_of_zone": 50.0, "modes_as_cm-1_and_gruneisen_parameter": [[134, 1.8], [134, 1.8], [146, 2.1], [146, 2.1], [151, 1.4], [151, 1.4], [152, 2.3], [152, 2.3], [179, 1.82], [179, 1.82], [186, 1.79], [186, 1.79], [291, 1.01], [291, 1.01], [380, 0.84], [380, 0.84], [400, 0.93], [400, 0.93], [422, 0.5], [422, 0.5], [430, 0.71], [430, 0.71], [474, 1.12], [474, 1.12], [492, 0.43], [492, 0.43], [548, 0.88], [548, 0.88], [576, 0.99], [576, 0.99], [581, 0.81], [581, 0.81], [589, 0.83], [589, 0.83], [594, 0.69], [594, 0.69], [609, 0.93], [609, 0.93], [647, 0.83], [647, 0.83], [737, 1.24], [737, 1.24], [738, 1.22], [738, 1.22], [791, 0.89], [791, 0.89], [796, 0.88], [796, 0.88], [812, 1.45], [812, 1.45], [946, 1.31], [946, 1.31], [993, 1.19], [993, 1.19], [995, 1.28], [995, 1.28], [1045, 1.32], [1045, 1.32], [1168, 1.34], [1168, 1.34]]}]}, "measured": ["The measured bulk modulus is 185 GPa, by high-pressure x-ray diffraction (Waskowska et al., Acta Materialia, 2011).", "Measured: density 4.29 g/cm³ (UB4 type, single crystal, grown in Al flux).", "Measured: density 4.36 g/cm³ (tetragonal, theoretical density).", "Measured: linear thermal expansion coefficient 7.68 10⁻⁶/K (293 to 1273 K).", "Measured: linear thermal expansion coefficient 7.6 10⁻⁶/K (UB4 type, in the basal plane, mean from 298 K to 773-973 K, X-ray diffraction).", "Measured: linear thermal expansion coefficient 6.4 10⁻⁶/K (UB4 type, along c, mean from 298 K to 773-973 K, X-ray diffraction).", "Measured: linear thermal expansion coefficient 7.68 10⁻⁶/K (ceramic, 293 to 1273 K, quasi-isotropic mean, pressed and sintered).", "Measured: linear thermal expansion coefficient 6.4 10⁻⁶/K (along c).", "Measured: volume 10.16 Å³/atom (diffraction)."], "ground_state": {"method": "r²SCAN", "program": "dft", "energy_above_hull_meV_per_atom": 0, "magnetic_order": "none"}, "notes_on_the_results": {"notes": ["The wavevectors were chosen by the learned potentials PET-OMAD and PET-MAD, which give 5.2 and 5.0 × 10⁻⁶/K for the mean coefficient, on structures that the potentials relaxed and DFT didn't. In our tests such a set typically missed a denser one's mean coefficient by 1%, and one time in ten by 4%, and an axis by three times as much.", "No mode at these wavevectors has a negative Grüneisen parameter.", "In DFT the crystal has no imaginary mode at the wavevectors that were calculated for these numbers, near the volume that zero-point motion gives it. The electrons are smeared by 0.25 eV, which can hide an instability that comes from states near the Fermi level. The crystal is stable throughout the zone in the learned potentials PET-OMAD, PET-MAD and PET-OMat, on structures that the potentials relaxed and DFT didn't.", "A separate calculation of its harmonic spectrum, by frozen waves, found no imaginary mode at its own wavevectors."]}, "run_times": {"this_property": ["The learned potential PET-OMAD, relaxation, and quasi-harmonic phonons in supercells (20-atom unit cell): 3.1 min on 4 vCPUs (AMD EPYC).", "The learned potential PET-MAD, relaxation, and quasi-harmonic phonons in supercells (20-atom unit cell): 5.5 min on 4 vCPUs (AMD EPYC).", "The learned potential PET-OMat, relaxation, and quasi-harmonic phonons in supercells (20-atom unit cell): 3.2 min on 4 vCPUs (AMD EPYC).", "r²SCAN single point, 20 runs (20 atoms, 180 k-points): 15 to 29 s each on 4 vCPUs (AMD EPYC), summing to 7.2 min.", "r²SCAN single point, 40 runs (40 atoms): from 16 s to 49 s (both of those: 64 k-points) on 16 vCPUs, summing to 14 min.", "Together these used 5.1 vCPU-hours."]}}